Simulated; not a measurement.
{"formula": "Mg(NO3)2", "space_group": "Pa-3", "property": "electric field gradients and quadrupole couplings", "method": {"name": "r²SCAN", "program": "dft", "known_error": "In our tests on 74 crystals, 83 quadrupole couplings of various elements lay typically 10% from the measured ones, and within 25% four times in five, though small ones can be far off."}, "notes": ["The gradients are for atoms at rest. Vzz is the tensor's principal value of largest size. A coupling is the size of eQVzz/h, for the isotope's tabulated quadrupole moment Q (Stone, IAEA, INDC(NDS)-0833, 2021).", "The remaining notes are on the crystal's structure and ground state.", "The gap in r²SCAN is typically 20 to 30% too narrow, by our tests."], "structure": {"cell": {"a": 7.552}, "sites": [["Mg", "4a", 0, 0, 0], ["N", "8c", 0.3227, 0.3227, 0.3227], ["O", "24d", 0.0617, 0.705, 0.3243]], "relaxed_in": "r²SCAN", "starting_structure": "a calculated one from the Materials Project"}, "values": {"sites": {"Mg": {"Vzz_1e21_V_per_m2": -0.193, "asymmetry": 0.0, "isotope": "25Mg", "quadrupole_coupling_size_MHz": 0.931, "highest_NQR_line_MHz": 0.279}, "N": {"Vzz_1e21_V_per_m2": -0.76, "asymmetry": 0.0, "Vzz_axis": "along ⟨111⟩", "isotope": "14N", "quadrupole_coupling_size_MHz": 0.374, "highest_NQR_line_MHz": 0.28}, "O": {"Vzz_1e21_V_per_m2": 21.8, "asymmetry": 0.73, "isotope": "17O", "quadrupole_coupling_size_MHz": 13.5, "highest_NQR_line_MHz": 3.72}}}, "ground_state": {"method": "r²SCAN", "program": "dft", "energy_above_hull_meV_per_atom": 0, "magnetic_order": "none"}, "notes_on_the_results": {"notes": ["Among the atoms of N, Vzz lies along 4 different directions.", "By Löwdin's projections, N's p orbital along the axis of Vzz holds 1.14 electrons, and the two across it 0.98 each on average. These counts move charge from anions to cations, so they compare only between sites with like neighbours, and to about 0.03 electron. In our tests an imbalance of under 0.2 electron followed the gradient poorly.", "The remaining notes are on the crystal's structure and ground state.", "An estimate puts this formula's other structure higher. It rests on a stored DFT result in the DFT code's r²SCAN+rVV10, shifted by a fit to the scale of the DFT code's r²SCAN. Only the shift depends on a structure that a learned potential relaxed."]}, "run_times": {"this_property": ["r²SCAN single point with electric field gradients (36 atoms, 5×5×5 k-mesh): 5 s on 16 vCPUs (AMD EPYC).", "r²SCAN single point (36 atoms, 5×5×5 k-mesh): 9 s on 16 vCPUs (AMD EPYC).", "Together these used 3.7 vCPU-minutes."]}}